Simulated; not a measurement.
{"formula": "Ca8Au2Ga", "space_group": "Cm", "property": "Mössbauer parameters", "of": {"nucleus": "197Au"}, "method": {"name": "r²SCAN", "program": "dft", "known_error": "Those of linear gold(I) were 11 to 38% too small, and those of square-planar gold(III) up to 1.9 mm/s off, most of all where the measured one is near zero."}, "notes": ["Spin–orbit coupling is left out, which can move the gradients at and beside Au. In our tests it moved some heavy elements' by next to nothing, and Bi's in Bi₂Se₃ by over half.", "The line was fitted to shifts from −1.47 to +2.45 mm/s, so one outside that range may be further off."], "structure": {"cell": {"a": 9.241, "b": 13.522, "c": 5.814, "beta": 105.12}, "sites": [["Ca", "2a", 0, 0, 0], ["Ca", "2a", 0.2676, 0, 0.6244], ["Ca", "4b", 0.1312, 0.267, 0.8099], ["Ca", "4b", 0.3301, 0.3694, 0.3914], ["Ca", "4b", 0.4371, 0.1303, 0.2149], ["Au", "4b", 0.1355, 0.1843, 0.3125], ["Ga", "2a", 0.632, 0, 0.8967]], "relaxed_in": "r²SCAN", "starting_structure": "a calculated one from the Alexandria database"}, "values": {"sites": {"Au": {"isomer_shift_mm_per_s": null, "quadrupole_splitting_mm_per_s": 0.75, "Vzz_1e21_V_per_m2": 7.03, "asymmetry": 0.24, "Vzz_axis": "at 28° to its shortest bond (to Ca)"}}}, "ground_state": {"method": "r²SCAN", "program": "dft", "energy_above_hull_meV_per_atom": 80, "magnetic_order": "none"}, "notes_on_the_results": {"notes": ["The parameters are for atoms at rest. Velocities are for the γ ray of 77.3 keV. The splitting has the sign of eQVzz, for the ground level's tabulated quadrupole moment Q of +547 mb (Stone, IAEA, INDC(NDS)-0833, 2021).", "At Au the isomer shift comes out as +6.95 mm/s.", "By Löwdin's projections in the DFT code, Au's d orbitals hold 9.66 electrons, and dxy + dx²−y² − (dxz + dyz)/2 − dz² is +0.01, with z along the axis of Vzz. These counts move charge from anions to cations, so they compare only between sites with like neighbours, and to about 0.03 electron. A positive imbalance makes Vzz more positive, but uneven p orbitals, which aren't counted, often outweigh it.", "The isomer shift is against a source in Pt, from the density at the nucleus by a straight line that is fitted to the measured shifts of 12 sites. It misses those by nearly a fifth of their range, so the shift isn't given as a value."]}, "run_times": {"this_property": ["r²SCAN single point with electric field gradients (11 atoms, 588 k-points): 5.3 min on 4 vCPUs (Intel Xeon).", "r²SCAN single point with electric field gradients on a coarser k-mesh as a check (11 atoms, 288 k-points): 2.9 min on 4 vCPUs (Intel Xeon).", "r²SCAN single point (11 atoms, 288 k-points): 35 s on 16 vCPUs (AMD EPYC).", "Together these used 42 vCPU-minutes."]}}